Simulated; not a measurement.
{"formula": "HfZr2O", "space_group": "Pnna", "property": "electric field gradients and quadrupole couplings", "method": {"name": "r²SCAN", "program": "dft", "known_error": "In our tests on 74 crystals, 83 quadrupole couplings of various elements lay typically 10% from the measured ones, and within 25% four times in five, though small ones can be far off."}, "notes": ["The gradients are for atoms at rest. Vzz is the tensor's principal value of largest size. A coupling is the size of eQVzz/h, for the isotope's tabulated quadrupole moment Q (Stone, IAEA, INDC(NDS)-0833, 2021).", "Spin–orbit coupling is left out, which can move the gradients at and beside Hf. In our tests it moved some heavy elements' by next to nothing, and Bi's in Bi₂Se₃ by over half."], "caution": "Some of these results are doubtful; see the notes after them.", "values": {"sites": {"Hf": {"Vzz_1e21_V_per_m2": 4.87, "asymmetry": 0.81, "isotope": "177Hf", "quadrupole_coupling_size_MHz": 396, "highest_NQR_line_MHz": 79.0}, "Zr": {"Vzz_1e21_V_per_m2": 2.68, "asymmetry": 0.87, "isotope": "91Zr", "quadrupole_coupling_size_MHz": 11.4, "highest_NQR_line_MHz": 3.08}, "O": {"Vzz_1e21_V_per_m2": -0.58, "asymmetry": 0.72, "Vzz_axis": "at 60° to its shortest bond (to Hf)", "isotope": "17O", "quadrupole_coupling_size_MHz": 0.361, "highest_NQR_line_MHz": 0.1}}}, "structure": {"cell": {"a": 5.652, "b": 5.163, "c": 9.758}, "sites": [["Hf", "4d", 0.0965, 0.25, 0.25], ["Zr", "8e", 0.0798, 0.2448, 0.583], ["O", "4c", 0.25, 0, 0.0829]], "relaxed_in": "r²SCAN", "starting_structure": "a calculated one from the Alexandria database"}, "ground_state": {"method": "r²SCAN", "program": "dft", "energy_above_hull_meV_per_atom": 21, "magnetic_order": "none"}, "notes_on_the_results": {"notes": ["By Löwdin's projections, O's p orbital along the axis of Vzz holds 1.65 electrons, and the two across it 1.64 each on average. These counts move charge from anions to cations, so they compare only between sites with like neighbours, and to about 0.03 electron. In our tests an imbalance of under 0.2 electron followed the gradient poorly.", "At Hf and Zr, a coarser mesh of k-points may change the gradient by up to a quarter, or by 0.04 × 10²¹ V/m² where it is small.", "Where the asymmetry is near 1, Vzz's sign and axis say little."]}, "run_times": {"this_property": ["r²SCAN single point with electric field gradients, 2 runs (16 atoms): 15 s (320 k-points) and 29 s (700 k-points) on 16 vCPUs (AMD EPYC).", "r²SCAN single point (16 atoms, 320 k-points): 19 s on 16 vCPUs (AMD EPYC).", "Together these used 17 vCPU-minutes."]}}